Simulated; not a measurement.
{"step": "Mo(NH)(CO)3* → Mo(NH)(CO)2* + CO*", "face": "β-Mo₂N(001)", "about": "Part of a network of reactions for the thermal atomic layer deposition of Mo2N on itself. The slab was cut from the crystal at rev-vdW-DF2's lattice (a = 4.244, c = 7.987 Å), and is 10.3 Å thick, with its lowest 67% of atoms held and Mo and N outermost. In rev-vdW-DF2 it had the lowest surface energy of 12 endings with the film's own formula, of 8 low-index faces that aren't polar, each in its smallest cell. In rev-vdW-DF2's tests of this slab with Cl, CO and an adatom, a finer k-mesh than the energies' moved an energy of adsorption by up to 0.03 eV (1.3%), a wider cell (where the site was the same) by 0.01 eV (0.4%), and more held layers by 0.01 eV (0.6%), where the percentages are of those energies' mean size. In rev-vdW-DF2 3.5% of the bulk crystal's phonon modes are imaginary, down to 125i cm⁻¹, so it may distort, though this slab didn't. By that functional's static energies this ending would take up more N wherever the film is stable, so a lone fragment here binds to a face that would probably be partly covered. Vibrations are taken on a rigid slab, so by the reduced mass the stretch of a bond to one of its N, other than H's, can be a quarter or more too low. The film is taken to be this form of the crystal, though it may grow in another, or be amorphous.", "method": "Plane-wave PAW DFT in our DFT code. rev-vdW-DF2 made the structures and vibrations, from starts that learned potentials proposed, and r²SCAN+rVV10, optB88-vdW and RPBE are single points on those structures. optB88-vdW is close kin to rev-vdW-DF2, so their agreement shows little, and RPBE has no dispersion, so it binds large fragments too weakly. A star marks what is adsorbed. Each fragment is alone in its cell on a clean face, where a film that grows is crowded and rough. Energies are electronic, with no zero-point energy unless they say so. The slab is Mo72N36, with its lowest 72 atoms held, in a cell of 1.08 nm² by 27.5 Å, with a dipole correction. Its k-mesh is 2×2 shifted for structures and 3×3 shifted for energies, which are extrapolated from a Gaussian smearing of 0.2 eV. Each energy had a search for lower electronic states. rev-vdW-DF2's also tested for a magnet, and the other methods have spin only where it found one. Wavenumbers are with the slab held still, so by the reduced mass the stretch of a bond to one of its atoms is too low, by up to about half where that atom is much the lighter. Reactants and products are each at their lowest found, and apart, from runs that aren't among those timed here. Atoms count as bonded within 1.22 times the sum of their covalent radii plus 0.1 Å, and hollows of different stacking aren't told apart.", "search": "The learned potential PET-MAD began 18 scans and 40 guesses with the bonds half made, and refined the lowest, which it also tried at 24 other places. Another learned potential climbed from 32 copies of the lowest tops. DFT tried 2 of the lowest paths, and a lower one may exist. Moves between sites and conformers are taken to be faster than the step. One calculator jumped between all these structures, which is the likely cause of any warning on its trajectory's energy.", "known_errors": ["Against 15 barriers of small molecules on Ru, Rh, Ir and NiAl, derived from measurements (three are those of functionals that match molecular beams, one of them RPBE), the mean absolute error was 0.41 eV (46% of the mean size) in rev-vdW-DF2, 0.50 (55%) in r²SCAN+rVV10, 0.35 (39%) in optB88-vdW and 0.16 (18%) in RPBE. On average rev-vdW-DF2 put the 7 from the gas 0.56 eV (77%) too low, the 5 splittings on the surface 0.29 eV (31%) too low and the 3 recombinations 0.28 eV (22%) too high. In rev-vdW-DF2, 29 differences between them of over 0.2 eV (0.87 on average) were 58% off, and 86% had the right sign. So rev-vdW-DF2 missed our pass mark (0.2 eV and 25%, with differences under 50% off and 85% right in sign). RPBE met it. Trends between faces are barely tested. No measured case had a halogen, a precursor or a large ligand, or was on Mo or a silicide.", "In all 26 whole reactions that were checked against tabulated enthalpies (of metal halides, carbonyls and RuO₄), all four methods put the way from the gaseous precursor to the film too far uphill, by a mean 1.6 to 1.9 eV a molecule (47% to 57% of the mean size). Their spread doesn't show this error, and how it's shared among the steps is unknown.", "A random 162 steps were searched again on PET-MAD alone, about three times as hard and from another seed. In rev-vdW-DF2 its top was over 0.1 eV lower (about 14% of a typical barrier) in 24, and that much higher in 11. Only 10 of the lower ones were converged saddles that lead to the products, and those were at most 0.5 eV lower.", "As a test of the program alone, VASP made r²SCAN+rVV10 single points on the same structures for 1099 steps of smaller fragments without spin. Its barriers differed from our DFT code's by a mean 0.004 eV (0.6% of their mean size), and by at most 0.03."], "outcome": "On the lowest proposed path DFT couldn't converge this step's saddle, so the barrier is only an estimate, which may be too high or too low. The top is no stationary point: DFT relaxed it with its reacting coordinates held where PET-MAD's path was highest, and with springs on any other bond within the adsorbate that was about to part. ", "reaction_energy_eV": {"rev-vdW-DF2": -0.14, "r²SCAN+rVV10": -0.21, "optB88-vdW": -0.1, "RPBE": -0.08, "range": "0.13 eV, 98% of their mean size (0.11 eV without RPBE)", "signs": "agree"}, "in_rev-vdW-DF2": {"apart": {"Mo(NH)(CO)3*": "Mo to 4 Mo and 1 N; C to 1 Mo; O to 1 Mo; C to 2 Mo; O to 2 Mo; N to 2 Mo", "Mo(NH)(CO)2*": "Mo to 4 Mo and 1 N; C to 1 Mo (×2); O to 1 Mo; N to 2 Mo", "CO*": "C to 4 Mo; O to 1 Mo"}, "at_the_top": {"bonds_to_the_slab_Å": {"Mo1–N(s)": [2.12], "Mo1–Mo(s)": [2.72, 2.75, 2.89, 3.08], "C2–Mo(s)": [2.07, 2.1, 2.61], "O3–Mo(s)": [2.21, 2.3], "C6–Mo(s)": [2.39], "O7–Mo(s)": [2.29], "N8–Mo(s)": [2.12, 2.15]}, "own_bonds_Å": {"Mo1–C2": 2.66, "C2–O3": 1.33, "Mo1–C4": 2.03, "C4–O5": 1.16, "Mo1–C6": 2.0, "C6–O7": 1.24, "Mo1–N8": 2.15, "N8–H9": 1.02}, "bader_charge_e": -2.09, "bader_charges_e": {"Mo1": 1.16, "C2": -0.06, "O3": -1.1, "C4": 0.78, "O5": -1.1, "C6": 0.33, "O7": -1.18, "N8": -1.27, "H9": 0.36}, "work_function_eV": {"clean": 4.15, "with_it": 4.84}, "d_band_centre_of_the_bonded_atoms_when_clean_eV": -0.31, "largest_move_of_a_slab_atom_Å": 0.46, "wavenumbers_cm-1": "25i 44 59 106 123 186 208 225 270 316 320 371 391 398 409 422 440 456 485 519 555 741 773 1121 1471 1958 3386", "structure_Å": "Mo1 0.00 0.00 1.63; C2 2.53 -0.36 0.90; O3 3.78 -0.37 1.35; C4 0.18 0.25 3.64; O5 0.36 0.44 4.76; C6 -0.42 1.96 1.62; O7 -0.67 3.15 1.78; N8 -0.11 -2.13 1.38; H9 -0.08 -2.88 2.08; Mo(s) 1.45 -1.84 -0.06; Mo(s) -1.45 1.13 -0.37; N(s) -0.04 -0.39 -0.45; Mo(s) -1.51 -1.97 -0.20; Mo(s) 1.65 1.18 -0.22; Mo(s) 4.42 -1.77 -0.23; Mo(s) 4.50 1.07 -0.30; Mo(s) -1.39 4.02 -0.22"}}, "run_times": ["a search for a fragment's poses with the learned potential PET-MAD (117 atoms): 1,901 s on 16 vCPUs (AMD EPYC).", "a search for a step's saddles with the learned potential PET-MAD (117 atoms): 3,315 s on 16 vCPUs (Intel Xeon).", "rev-vdW-DF2 search for a saddle and its ends in our DFT code, with the learned potential PET-MAD choosing the steps (117 atoms): 5,262 s on 16 vCPUs (Intel Xeon).", "rev-vdW-DF2 relaxation of a slab in our DFT code (108 atoms): 56 s on 16 vCPUs (AMD EPYC).", "rev-vdW-DF2 single point on a slab in our DFT code, with a search for lower electronic states, 3 runs (108 to 117 atoms): 31 to 1,487 s each on 16 vCPUs (AMD EPYC, Intel Xeon).", "r²SCAN+rVV10 single point on a slab in our DFT code, with a search for lower electronic states, 2 runs (108 to 117 atoms): 227 to 335 s each on 16 vCPUs (AMD EPYC).", "optB88-vdW single point on a slab in our DFT code, with a search for lower electronic states, 2 runs (108 to 117 atoms): 95 to 111 s each on 16 vCPUs (AMD EPYC, Intel Xeon).", "RPBE single point on a slab in our DFT code, with a search for lower electronic states, 2 runs (108 to 117 atoms): 122 to 129 s each on 16 vCPUs (AMD EPYC, Intel Xeon).", "searches for saddles and their ends with a learned potential, and not DFT (117 atoms): 46 s on one shared H100.", "rev-vdW-DF2 force constants of an adsorbate by finite differences in our DFT code, 2 runs (117 atoms): 656 to 3,092 s each on 16 vCPUs (AMD EPYC, Intel Xeon)."]}